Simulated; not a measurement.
{"material": "amorphous Si₀.₇Zr₀.₃O₂ on monolayer MoS₂", "family": "amorphous insulators on monolayer channels", "design": {"channel": "MoS2", "host": "Si", "guest": "Zr", "share": 0.3, "nitrogen": 0}, "what": "one cell of amorphous Si₀.₇Zr₀.₃O₂", "formula": "Zr11O74Si26", "method": "Quenched from the melt with the learned potential PET-MAD, which also gave the vibrations, and relaxed with its cell in r²SCAN (our DFT code). The gap with vibrations is from one snapshot, so its difference from the gap at rest is noisy. A gap is at Γ. It passes over one filled level for every 20 anions, and up to as many empty ones that are spread over fewer than ten atoms. The optical permittivity is from r²SCAN in VASP.", "check_against_measurements": {"summary": "This method failed its check, against 20 barriers for holes by photoemission on MoS₂ and WS₂ of one or more layers. A change of insulator was 1.31 eV off (root mean square), where 0.5 was allowed and predicting no change gives 1.28. The values were 1.0 eV off, and the worst, one each of TiO₂ and ZnO, 2.5 eV. Three changes of channel on silica were 0.95 eV off, against 0.57. Six conduction edges by internal photoemission were from 0.4 eV too low to 1.4 eV too high. These figures are from before hydrogen was tethered to the anions in the melt. The channel's gap, which the barrier for electrons subtracts, is unchecked, as are the density, the permittivity and the bonds.", "properties": {}}, "caveats": ["By our own rule, a cell is partly crystallised if its cations' strongest Bragg peak is over half a perfect crystal's. Glassy ones have 0.15 to 0.4 of it, and some lie between.", "The hybrid's gaps of these glasses can miss those of real films by about 2 eV either way. Silica's is 9.9 eV against a measured 8.9 (Afanas'ev and Stesmans, 2000)."], "quench_ps": 13.8, "partly_crystallised": false, "density_g_cm3": 3.156, "optical_permittivity_zz": 2.754, "gap_ev": {"r2scan": 5.131, "hse06": 6.315, "dielectric_dependent_pbe0": 8.211, "dielectric_dependent_pbe0_with_vibrations": 7.758}, "cations": {"Si": {"anions_around": 4.0, "median_bond_angstrom": 1.624}, "Zr": {"anions_around": 6.091, "median_bond_angstrom": 2.104}}, "largest_force_left_ev_angstrom": 0.047, "structure_from_learned_potential": {"lattice_angstrom": [[11.559, 0.0, 0.0], [0.0, 11.559, 0.0], [0.0, 0.0, 11.559]], "sites_fractional": [["Zr", 0.9217, 0.7002, 0.1783], ["O", 0.8175, 0.0829, 0.2386], ["O", 0.0353, 0.9119, 0.4883], ["Si", 0.699, 0.1424, 0.2842], ["Si", 0.3701, 0.308, 0.8334], ["Zr", 0.9331, 0.9509, 0.3507], ["O", 0.0803, 0.1463, 0.9555], ["Si", 0.8726, 0.4869, 0.3625], ["Si", 0.1492, 0.7885, 0.033], ["O", 0.1514, 0.3128, 0.5762], ["Si", 0.5384, 0.3174, 0.2174], ["O", 0.2249, 0.7593, 0.9172], ["O", 0.3304, 0.3716, 0.7127], ["Si", 0.7776, 0.8669, 0.0569], ["Si", 0.3024, 0.5544, 0.4057], ["Si", 0.2816, 0.3646, 0.5815], ["O", 0.5985, 0.2401, 0.557], ["O", 0.038, 0.7086, 0.0481], ["Si", 0.5269, 0.7882, 0.7027], ["O", 0.0632, 0.2873, 0.7803], ["O", 0.0307, 0.8309, 0.7052], ["O", 0.8769, 0.8757, 0.1553], ["O", 0.5136, 0.6606, 0.1249], ["Si", 0.1914, 0.147, 0.2284], ["O", 0.9269, 0.2677, 0.6004], ["O", 0.6207, 0.7917, 0.8085], ["Si", 0.9209, 0.3928, 0.0205], ["O", 0.433, 0.6094, 0.4204], ["O", 0.1103, 0.9236, 0.0215], ["O", 0.3547, 0.2737, 0.5064], ["O", 0.4035, 0.9586, 0.204], ["O", 0.7895, 0.4686, 0.7091], ["O", 0.8347, 0.487, 0.502], ["O", 0.4151, 0.6391, 0.8998], ["Zr", 0.6133, 0.6196, 0.2731], ["Zr", 0.4512, 0.5193, 0.021], ["O", 0.4668, 0.0799, 0.6249], ["O", 0.5744, 0.481, 0.5422], ["O", 0.2621, 0.0275, 0.8857], ["O", 0.307, 0.4508, 0.314], ["Si", 0.0381, 0.3334, 0.6527], ["O", 0.6181, 0.0657, 0.3693], ["O", 0.8446, 0.3556, 0.9083], ["O", 0.0416, 0.7988, 0.2824], ["Zr", 0.6168, 0.88, 0.4301], ["Si", 0.8191, 0.6189, 0.9414], ["O", 0.6334, 0.6834, 0.4573], ["O", 0.7947, 0.9178, 0.9281], ["O", 0.1861, 0.2881, 0.2133], ["O", 0.4206, 0.856, 0.9799], ["Si", 0.172, 0.0452, 0.991], ["O", 0.6543, 0.3124, 0.7969], ["O", 0.4541, 0.3907, 0.9078], ["Si", 0.3418, 0.9732, 0.3259], ["O", 0.6539, 0.9084, 0.1008], ["O", 0.711, 0.5347, 0.9011], ["Zr", 0.4701, 0.1568, 0.4666], ["O", 0.0093, 0.4716, 0.6539], ["O", 0.9884, 0.0536, 0.6573], ["O", 0.2438, 0.8778, 0.3499], ["O", 0.2841, 0.1051, 0.3282], ["O", 0.7344, 0.4765, 0.3237], ["O", 0.5417, 0.3173, 0.3593], ["Si", 0.3627, 0.7668, 0.8935], ["O", 0.4279, 0.1829, 0.8027], ["O", 0.7517, 0.6867, 0.2315], ["O", 0.8087, 0.8603, 0.7155], ["O", 0.622, 0.208, 0.1837], ["O", 0.9541, 0.3739, 0.3592], ["Si", 0.8849, 0.5281, 0.6271], ["Si", 0.9093, 0.7625, 0.7222], ["Si", 0.7432, 0.4124, 0.8292], ["Zr", 0.9272, 0.2281, 0.2791], ["O", 0.4329, 0.9788, 0.4309], ["O", 0.3046, 0.4687, 0.0935], ["Si", 0.1803, 0.7708, 0.2874], ["Zr", 0.5012, 0.8415, 0.1302], ["O", 0.2328, 0.0898, 0.109], ["Si", 0.8942, 0.1299, 0.5854], ["O", 0.76, 0.248, 0.3587], ["Si", 0.2965, 0.3755, 0.1975], ["O", 0.2271, 0.7662, 0.1525], ["O", 0.2523, 0.2879, 0.9089], ["O", 0.8929, 0.6666, 0.6205], ["Si", 0.7151, 0.9009, 0.8128], ["O", 0.0557, 0.3749, 0.9872], ["O", 0.5599, 0.4466, 0.1635], ["Si", 0.0671, 0.9423, 0.6212], ["O", 0.4967, 0.6626, 0.649], ["O", 0.2742, 0.4963, 0.5297], ["O", 0.2153, 0.654, 0.3588], ["O", 0.6364, 0.0141, 0.8012], ["O", 0.7878, 0.8884, 0.4054], ["O", 0.7665, 0.1179, 0.638], ["O", 0.5685, 0.8681, 0.5979], ["Zr", 0.6758, 0.3668, 0.4692], ["O", 0.895, 0.317, 0.1333], ["O", 0.5473, 0.7964, 0.2989], ["O", 0.9145, 0.1046, 0.4468], ["Si", 0.5337, 0.6114, 0.5241], ["Zr", 0.6123, 0.1616, 0.7168], ["Si", 0.114, 0.2747, 0.9082], ["O", 0.9456, 0.588, 0.3073], ["O", 0.0604, 0.1076, 0.2634], ["O", 0.8915, 0.5345, 0.0347], ["O", 0.3991, 0.8337, 0.7625], ["O", 0.4051, 0.2856, 0.1845], ["O", 0.8926, 0.6773, 0.8368], ["O", 0.2036, 0.9778, 0.6475], ["O", 0.784, 0.724, 0.0264], ["Zr", 0.3426, 0.0177, 0.7378]]}, "structure_after_r2scan": {"lattice_angstrom": [[11.425, -0.069, -0.029], [-0.069, 11.458, 0.147], [-0.029, 0.147, 11.728]], "sites_fractional": [["Zr", 0.9185, 0.7061, 0.1761], ["O", 0.8232, 0.0856, 0.2451], ["O", 0.0416, 0.9131, 0.4964], ["Si", 0.7024, 0.1429, 0.2872], ["Si", 0.3723, 0.3105, 0.8307], ["Zr", 0.9403, 0.9535, 0.3602], ["O", 0.0766, 0.1482, 0.9557], ["Si", 0.8733, 0.4939, 0.3676], ["Si", 0.1501, 0.7874, 0.0332], ["O", 0.1556, 0.3001, 0.59], ["Si", 0.5389, 0.3167, 0.2193], ["O", 0.2257, 0.7575, 0.92], ["O", 0.3405, 0.3763, 0.7086], ["Si", 0.774, 0.8677, 0.0459], ["Si", 0.2985, 0.5513, 0.4018], ["Si", 0.2842, 0.3612, 0.5826], ["O", 0.6037, 0.2334, 0.553], ["O", 0.0389, 0.7041, 0.0517], ["Si", 0.524, 0.7827, 0.698], ["O", 0.0475, 0.2954, 0.7847], ["O", 0.0337, 0.8331, 0.712], ["O", 0.876, 0.8773, 0.1403], ["O", 0.5074, 0.661, 0.1262], ["Si", 0.1906, 0.1451, 0.2295], ["O", 0.9244, 0.2703, 0.5996], ["O", 0.6207, 0.7817, 0.8014], ["Si", 0.9189, 0.3929, 0.0249], ["O", 0.4309, 0.6063, 0.4188], ["O", 0.1085, 0.922, 0.0188], ["O", 0.3567, 0.2738, 0.5063], ["O", 0.4064, 0.9628, 0.203], ["O", 0.8063, 0.4674, 0.7183], ["O", 0.8331, 0.4928, 0.5053], ["O", 0.4177, 0.6373, 0.8995], ["Zr", 0.6089, 0.6193, 0.2726], ["Zr", 0.4545, 0.5173, 0.0208], ["O", 0.4643, 0.0788, 0.6246], ["O", 0.572, 0.4757, 0.5431], ["O", 0.2622, 0.0321, 0.8902], ["O", 0.3065, 0.4509, 0.3098], ["Si", 0.0377, 0.3341, 0.6536], ["O", 0.6205, 0.0645, 0.3714], ["O", 0.8357, 0.3494, 0.921], ["O", 0.0409, 0.8057, 0.2796], ["Zr", 0.6175, 0.8768, 0.4286], ["Si", 0.8145, 0.6189, 0.9401], ["O", 0.6323, 0.6819, 0.4571], ["O", 0.7909, 0.9185, 0.9176], ["O", 0.1821, 0.2875, 0.2133], ["O", 0.4238, 0.8571, 0.9748], ["Si", 0.1694, 0.0471, 0.9917], ["O", 0.6553, 0.3122, 0.79], ["O", 0.4561, 0.389, 0.9098], ["Si", 0.3455, 0.9728, 0.3236], ["O", 0.6514, 0.9108, 0.092], ["O", 0.707, 0.5325, 0.8974], ["Zr", 0.4688, 0.1536, 0.4668], ["O", 0.0192, 0.4746, 0.6403], ["O", 0.9946, 0.0571, 0.6602], ["O", 0.2454, 0.8765, 0.3475], ["O", 0.288, 0.1055, 0.3267], ["O", 0.7343, 0.4791, 0.3275], ["O", 0.5417, 0.3169, 0.359], ["Si", 0.3645, 0.7652, 0.8928], ["O", 0.4295, 0.1846, 0.8018], ["O", 0.7474, 0.6862, 0.225], ["O", 0.8078, 0.8621, 0.7106], ["O", 0.6242, 0.2092, 0.1869], ["O", 0.9558, 0.3807, 0.3665], ["Si", 0.8912, 0.5305, 0.6268], ["Si", 0.9093, 0.7647, 0.7241], ["Si", 0.7447, 0.4103, 0.8313], ["Zr", 0.9321, 0.2335, 0.2878], ["O", 0.435, 0.9747, 0.4296], ["O", 0.3038, 0.4679, 0.0903], ["Si", 0.1795, 0.7718, 0.2841], ["Zr", 0.4983, 0.8431, 0.1283], ["O", 0.2268, 0.0892, 0.1113], ["Si", 0.8957, 0.13, 0.5893], ["O", 0.7625, 0.25, 0.3599], ["Si", 0.295, 0.376, 0.1963], ["O", 0.2294, 0.7691, 0.1522], ["O", 0.2488, 0.2915, 0.8986], ["O", 0.896, 0.6702, 0.6237], ["Si", 0.7104, 0.8975, 0.8047], ["O", 0.0543, 0.377, 0.9878], ["O", 0.5627, 0.4469, 0.1638], ["Si", 0.0724, 0.9447, 0.6273], ["O", 0.4901, 0.6581, 0.6437], ["O", 0.2667, 0.4908, 0.5235], ["O", 0.2109, 0.6518, 0.3549], ["O", 0.6221, 0.0055, 0.7956], ["O", 0.7908, 0.8854, 0.4029], ["O", 0.7688, 0.1116, 0.6451], ["O", 0.5686, 0.8653, 0.595], ["Zr", 0.6774, 0.3672, 0.4691], ["O", 0.899, 0.3217, 0.1423], ["O", 0.5478, 0.7964, 0.2958], ["O", 0.9151, 0.1054, 0.4536], ["Si", 0.5312, 0.6073, 0.5229], ["Zr", 0.6124, 0.1604, 0.7144], ["Si", 0.1087, 0.2788, 0.9068], ["O", 0.9447, 0.5984, 0.3115], ["O", 0.0607, 0.1042, 0.2727], ["O", 0.8872, 0.5345, 0.0336], ["O", 0.3985, 0.8289, 0.7611], ["O", 0.4039, 0.2851, 0.1861], ["O", 0.8919, 0.6802, 0.839], ["O", 0.2098, 0.9802, 0.6537], ["O", 0.7748, 0.723, 0.0205], ["Zr", 0.3476, 0.0182, 0.7469]]}, "run_times": ["r²SCAN and HSE06 on the channel in our DFT code, 2 runs (3 to 12 atoms): 8 to 30 s each on 16 vCPUs (AMD EPYC, Intel Xeon).", "melt, quench and vibrations of the glass with PET-MAD, 6 runs (111 atoms): 1,100 to 2,789 s each on 4 vCPUs (AMD EPYC, Intel Xeon).", "r²SCAN relaxation of the glass in our DFT code, 6 runs (111 atoms): 137 to 367 s each on 16 vCPUs (AMD EPYC, Intel Xeon).", "levels of the glass in our DFT code, once with HSE06 and twice with dielectric-dependent PBE0, 6 runs (111 atoms): 236 to 490 s each on 16 vCPUs (AMD EPYC, Intel Xeon).", "melt and quench of the film with PET-MAD, 16 runs (132 atoms): 725 to 1,643 s each on 4 vCPUs (AMD EPYC, Intel Xeon).", "relaxation of the sheet on the film with PET-MAD and D3, 16 runs (168 atoms): 582 to 965 s each on 4 vCPUs (AMD EPYC).", "r²SCAN+rVV10 relaxation of the stack in our DFT code, 16 runs (168 atoms): 53 to 144 s each on 16 vCPUs (AMD EPYC, Intel Xeon)."]}